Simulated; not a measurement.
{"formula": "BaTiF6", "space_group": "R-3m", "property": "point defect", "of": {"defect": "Ta on Ti's site"}, "method": {"name": "HSE06 supercell at one k-point, with the atoms held where r²SCAN left them after a search in PBEsol, and corrected for its size", "program": "VASP 6.6.1, with our DFT code for the band gap and the permittivities, and pydefect 0.10.1 for the correction", "known_error": "Twenty donors' levels were 0.13 eV from measured ones on average, but the eight deeper than 0.1 eV were 0.3 off and the worst 1.2."}, "notes": ["Charges from +1 to −1 were calculated, in a supercell of 64 atoms whose images lie 9.8 Å apart. There, at one mean-value k-point, away from Γ, VASP relaxed nine defect structures with PBEsol, and then, with r²SCAN, the best at each charge that the defect held. A relaxation stops, often at its first step in the second functional, once it is predicted to gain under 4 meV more in the first or 8 meV in the second, and that gain is counted. One that runs out of steps may have up to 50 meV left. The size correction (after Kumagai and Oba) uses a static permittivity of 9.7 to 12.2 by axis.", "Only the nearest neighbours are listed, so longer bonds may be left out.", "Spin–orbit coupling is left out, though it is strong in the 5d shell of Ta, so any level or spin that involves that shell is less sure.", "The remaining notes are on the crystal's structure and ground state.", "The gap of a halide in r²SCAN is typically 25 to 35% too narrow, by our tests."], "caution": "Some of these results are doubtful; see the notes after them.", "structure": {"cell": {"a": 7.408, "c": 7.224}, "sites": [["Ba", "3a", 0, 0, 0], ["Ti", "3b", 0, 0, 0.5], ["F", "18h", 0.1163, 0.8837, 0.6562]], "relaxed_in": "r²SCAN", "starting_structure": "a calculated one from the Materials Project"}, "values": {"host_band_gap_eV": 6.71, "stable_charges": [1, 0], "further_charges_may_be_stable": true, "transition_levels": [{"charges": "+1/0", "above_valence_band_eV": 6.05, "below_conduction_band_eV": 0.66}]}, "ground_state": {"method": "r²SCAN", "program": "our DFT code", "energy_above_hull_meV_per_atom": 0, "magnetic_order": "none"}, "notes_on_the_results": {"notes": ["VASP then ran HSE06 on two of the defect's structures and on the perfect cell, with the atoms held. Those are the states that were stable in r²SCAN or might become so, with any other spin that lay lowest in PBEsol but that neither of the two could hold, and the hybrid hasn't tested any other charge. The valence-band top is the perfect cell's highest level, moved by r²SCAN's step from its k-point to the true top, and the gap of 6.7 eV is HSE06's by our DFT code.", "As the Fermi level rises through the gap, the defect's charge goes from +1 to 0. (+1/0) lies 6.05 eV above the valence-band top and 0.66 eV below the conduction-band bottom. No negative state was found to be stable in the gap (but no starting structure put a second electron into the first one's distortion).", "Counting from the valence-band top, the study from r²SCAN's energies, in the same gap, has (+1/0) at 5.16 eV. That study's energy at a charge of 0 isn't plain r²SCAN's, whose self-interaction tends to spread a carrier. The trapped electron's energy is taken from its orbital, as calculated in the same structure without that carrier.", "At a charge of +1, it has 6 F at 1.91 Å, where Ti had 6 F at 1.87 Å. At a charge of 0, with one unpaired electron and 95% of the atoms' spin on one Ti, it has 6 F at 1.90 Å, where Ti had 6 F at 1.87 Å.", "At a charge of 0 a carrier has a wide orbital, which in so small a cell gains up to 0.14 eV too much by exchange with itself, so it may be bound that much less. With self-interaction taken out, the study in r²SCAN traps an electron 1.55 eV from the conduction-band bottom, at a charge of 0. Methods can differ by half an eV or more on such a carrier, even on one structure.", "Where Ta has a partly filled d or f shell, its levels are less sure, since its structures and spins come from semilocal functionals, and a hybrid too can misplace such a shell. At a charge of −1 the extra electrons spread widely from each of the search's usual starting structures that settled in PBEsol, whose conduction band lies too low. So three distorted starting structures were relaxed again at a k-point where that band lies 0.07 eV higher. None gave a settled structure with those electrons localised in the gap. A DX centre isn't ruled out.", "HSE06 often makes so wide a gap too narrow, by a few tenths of an eV or, in the widest, by over 2 eV, so levels may lie further from one edge or both than is given, and one just inside the true gap may be missed."]}, "run_times": {"this_property": ["Our DFT code, r²SCAN single point (8 atoms, 100 k-points): 6 s on 4 vCPUs (AMD EPYC).", "Our DFT code, HSE06 single point with band energies (8 atoms, 54 k-points, bands at 1 k-point): 15 s on 16 vCPUs (AMD EPYC).", "Our DFT code, r²SCAN single point with band energies (8 atoms, 160 k-points, bands at 4 k-points): 6 s on 4 vCPUs (AMD EPYC).", "Our DFT code, r²SCAN DFPT Γ-point phonons, permittivity and Born charges with their ground state (8 atoms, 100 k-points, further k-points of its own for the field's response): 16 s on 16 vCPUs (AMD EPYC).", "pydefect, finite-size charge corrections, 15 runs: 2 to 3 s each on 4 vCPUs (AMD EPYC), summing to 32 s.", "Its runs, timed or not, include those on the perfect crystal, and the semilocal search for the defect's structures."]}}